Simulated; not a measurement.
{"material": "amorphous Y₀.₉Al₀.₁O₁.₅ on GaN", "family": "amorphous insulators on GaN and silicon carbide", "design": {"channel": "GaN", "host": "Y", "guest": "Al", "share": 0.1, "nitrogen": 0}, "what": "one cell of amorphous Y₀.₉Al₀.₁O₁.₅", "formula": "Al4Y36O60", "method": "Quenched from the melt with the learned potential PET-MAD, which also gave the vibrations, and relaxed with its cell in r²SCAN (our DFT code). The gap with vibrations is from one snapshot, so its difference from the gap at rest is noisy. A gap is at Γ. It passes over one filled level for every 20 anions, and up to as many empty ones that are spread over fewer than ten atoms. The optical permittivity is from r²SCAN in VASP.", "check_against_measurements": {"summary": "Barriers for holes were compared with 18 photoemission values from three groups, mostly of simple oxides on GaN. A change of insulator within one group's values was 0.63 eV off, against 1.03 eV for predicting no change, but among the metal oxides alone it was hardly better than predicting no change. Barriers for electrons failed the same check (1.6 eV off, no better than no change), and oxynitrides, the interface's own dipole and the other properties are unchecked.", "properties": {"barrier for holes": {"bar": "missed, with an error in a change of 0.63 eV, where 0.5 was allowed and predicting no change gives 1.03", "least_change_taken_as_resolved": "0.65 eV"}}, "failed": {"barrier for electrons": "an error in a change of 1.63 eV, against a bar of 0.50 and 1.60 for predicting no change"}}, "known_limit": "Against 12 measured cases on GaN and SiC, ten of this method's conduction edges were within about 0.8 eV, as often high as low. MgO's was about 3 eV too low, and that of an oxide of Al and Ti 1.5 eV too high. So a change in the barrier for electrons between insulators was no better than predicting none.", "caveats": ["By our own rule, a cell is partly crystallised if its cations' strongest Bragg peak is over half a perfect crystal's. Glassy ones have 0.15 to 0.4 of it, and some lie between.", "The hybrid's gaps of these glasses can miss those of real films by about 2 eV either way. Silica's is 9.9 eV against a measured 8.9 (Afanas'ev and Stesmans, 2000), and MgO's barriers on GaN are 2.3 eV for holes and 0.1 for electrons, against a measured 1.2 and 2.8 (Supardan and colleagues, 2019)."], "quench_ps": 14.1, "partly_crystallised": true, "density_g_cm3": 4.691, "optical_permittivity_zz": 3.63, "gap_ev": {"r2scan": 3.951, "hse06": 4.947, "dielectric_dependent_pbe0": 5.906, "dielectric_dependent_pbe0_with_vibrations": 5.79}, "cations": {"Al": {"anions_around": 4.25, "median_bond_angstrom": 1.774}, "Y": {"anions_around": 6.056, "median_bond_angstrom": 2.276}}, "largest_force_left_ev_angstrom": 0.028, "structure_from_learned_potential": {"lattice_angstrom": [[11.462, 0.0, 0.0], [0.0, 11.462, 0.0], [0.0, 0.0, 11.462]], "sites_fractional": [["Y", 0.4538, 0.526, 0.0278], ["Y", 0.2519, 0.8035, 0.674], ["O", 0.5769, 0.3129, 0.3666], ["Al", 0.1218, 0.2483, 0.0233], ["Y", 0.8889, 0.8243, 0.1459], ["O", 0.5512, 0.6561, 0.3784], ["Y", 0.578, 0.1565, 0.655], ["Y", 0.5668, 0.1134, 0.3407], ["O", 0.2717, 0.6199, 0.6153], ["O", 0.396, 0.4595, 0.4793], ["Y", 0.3544, 0.0755, 0.8394], ["O", 0.138, 0.1725, 0.1557], ["Y", 0.0927, 0.1937, 0.3451], ["Y", 0.3709, 0.6678, 0.4446], ["O", 0.3764, 0.1701, 0.331], ["O", 0.1952, 0.907, 0.1201], ["O", 0.9153, 0.2626, 0.3302], ["Y", 0.7098, 0.9675, 0.8236], ["O", 0.1971, 0.3791, 0.3121], ["O", 0.7757, 0.3689, 0.1376], ["Y", 0.6725, 0.7219, 0.9946], ["Y", 0.141, 0.211, 0.7041], ["Y", 0.8722, 0.211, 0.8376], ["O", 0.2963, 0.8864, 0.8702], ["O", 0.6361, 0.9078, 0.9915], ["O", 0.1869, 0.4025, 0.7062], ["O", 0.979, 0.5121, 0.1869], ["O", 0.795, 0.6494, 0.4336], ["Y", 0.6189, 0.4628, 0.4919], ["O", 0.1959, 0.6193, 0.3596], ["Y", 0.5314, 0.8199, 0.243], ["O", 0.4866, 0.0583, 0.5198], ["Al", 0.6398, 0.3579, 0.2187], ["O", 0.982, 0.7971, 0.3072], ["Al", 0.5349, 0.9115, 0.5312], ["Y", 0.1987, 0.4971, 0.8771], ["Y", 0.1591, 0.5195, 0.1889], ["Y", 0.1002, 0.9647, 0.9062], ["O", 0.3874, 0.1144, 0.0178], ["Y", 0.7343, 0.7363, 0.6265], ["O", 0.9687, 0.2801, 0.6773], ["O", 0.7632, 0.1186, 0.9653], ["Y", 0.1839, 0.4628, 0.495], ["Y", 0.38, 0.3959, 0.6719], ["Y", 0.5752, 0.082, 0.0374], ["Y", 0.3018, 0.0886, 0.5066], ["O", 0.6246, 0.5817, 0.649], ["O", 0.4968, 0.4065, 0.1653], ["O", 0.0815, 0.8258, 0.7692], ["O", 0.9921, 0.0631, 0.7803], ["O", 0.9601, 0.8734, 0.9792], ["O", 0.3637, 0.2058, 0.6895], ["O", 0.9676, 0.2716, 0.0047], ["O", 0.7957, 0.4, 0.5287], ["O", 0.6953, 0.4902, 0.3008], ["O", 0.1751, 0.1649, 0.8993], ["O", 0.8393, 0.999, 0.2148], ["Y", 0.8815, 0.4469, 0.3411], ["Y", 0.8503, 0.2164, 0.5333], ["O", 0.9718, 0.0763, 0.4772], ["O", 0.7109, 0.7404, 0.2026], ["Y", 0.9401, 0.7206, 0.8511], ["O", 0.808, 0.4036, 0.8272], ["O", 0.8743, 0.856, 0.5492], ["O", 0.2118, 0.0202, 0.6658], ["O", 0.6267, 0.9012, 0.6519], ["Y", 0.3919, 0.3517, 0.3172], ["Y", 0.0218, 0.9554, 0.6199], ["O", 0.5448, 0.0765, 0.827], ["O", 0.6274, 0.5404, 0.9618], ["O", 0.0052, 0.5039, 0.4915], ["O", 0.4108, 0.4673, 0.8457], ["O", 0.4014, 0.8351, 0.5445], ["O", 0.9053, 0.6531, 0.6666], ["O", 0.6448, 0.1966, 0.1812], ["O", 0.6177, 0.9023, 0.3995], ["O", 0.5666, 0.3459, 0.6512], ["O", 0.4918, 0.9975, 0.197], ["Y", 0.3003, 0.0644, 0.1795], ["Y", 0.1687, 0.8417, 0.3192], ["O", 0.1865, 0.2461, 0.5111], ["O", 0.1856, 0.3888, 0.0297], ["O", 0.3493, 0.7865, 0.2785], ["O", 0.7584, 0.1352, 0.7032], ["Y", 0.9302, 0.4666, 0.6798], ["O", 0.0156, 0.538, 0.864], ["Y", 0.9794, 0.6993, 0.4818], ["Y", 0.3186, 0.7925, 0.0387], ["Y", 0.8386, 0.1812, 0.1382], ["Al", 0.694, 0.6428, 0.3206], ["O", 0.7155, 0.1126, 0.4602], ["O", 0.7561, 0.7767, 0.818], ["O", 0.1314, 0.8229, 0.5186], ["O", 0.8539, 0.6622, 0.0195], ["Y", 0.8173, 0.9631, 0.4009], ["O", 0.4888, 0.7118, 0.0725], ["O", 0.1979, 0.0246, 0.3563], ["Y", 0.6314, 0.4641, 0.7922], ["Y", 0.8819, 0.4706, 0.0169], ["O", 0.2599, 0.6134, 0.03]]}, "structure_after_r2scan": {"lattice_angstrom": [[11.832, -0.052, 0.079], [-0.052, 11.677, 0.047], [0.079, 0.047, 10.938]], "sites_fractional": [["Y", 0.4519, 0.5324, 0.0278], ["Y", 0.2484, 0.806, 0.6763], ["O", 0.572, 0.3131, 0.3715], ["Al", 0.1191, 0.2506, 0.0223], ["Y", 0.8835, 0.824, 0.1518], ["O", 0.5528, 0.6626, 0.3866], ["Y", 0.5857, 0.1563, 0.6463], ["Y", 0.5601, 0.114, 0.3393], ["O", 0.2612, 0.6232, 0.6266], ["O", 0.3953, 0.4633, 0.4853], ["Y", 0.3559, 0.0725, 0.8334], ["O", 0.1467, 0.1778, 0.1584], ["Y", 0.089, 0.1901, 0.3483], ["Y", 0.3706, 0.6651, 0.4462], ["O", 0.3793, 0.1724, 0.3311], ["O", 0.2023, 0.916, 0.112], ["O", 0.9179, 0.2651, 0.3322], ["Y", 0.7118, 0.9671, 0.8205], ["O", 0.2051, 0.3836, 0.312], ["O", 0.778, 0.3687, 0.1489], ["Y", 0.6744, 0.7207, 0.9907], ["Y", 0.134, 0.2101, 0.7065], ["Y", 0.8736, 0.2073, 0.84], ["O", 0.2978, 0.8863, 0.8665], ["O", 0.638, 0.9067, 0.997], ["O", 0.1964, 0.395, 0.7067], ["O", 0.9817, 0.5082, 0.1862], ["O", 0.798, 0.6537, 0.4268], ["Y", 0.617, 0.4604, 0.4961], ["O", 0.2031, 0.6172, 0.3603], ["Y", 0.5324, 0.8245, 0.2346], ["O", 0.483, 0.0497, 0.5253], ["Al", 0.636, 0.3599, 0.2194], ["O", 0.0008, 0.7837, 0.2908], ["Al", 0.5315, 0.9065, 0.5327], ["Y", 0.1929, 0.5083, 0.8647], ["Y", 0.1574, 0.5184, 0.1869], ["Y", 0.1039, 0.9643, 0.912], ["O", 0.3947, 0.1252, 0.0118], ["Y", 0.7393, 0.7322, 0.6238], ["O", 0.9689, 0.287, 0.6759], ["O", 0.7612, 0.1156, 0.9681], ["Y", 0.1809, 0.4667, 0.4995], ["Y", 0.383, 0.3834, 0.6771], ["Y", 0.5748, 0.0813, 0.0321], ["Y", 0.3041, 0.0929, 0.5088], ["O", 0.6462, 0.5718, 0.6598], ["O", 0.498, 0.4081, 0.1645], ["O", 0.082, 0.8284, 0.7719], ["O", 0.9942, 0.0658, 0.7804], ["O", 0.9648, 0.8716, 0.9861], ["O", 0.3666, 0.1996, 0.6822], ["O", 0.9673, 0.262, 0.0107], ["O", 0.792, 0.3985, 0.5272], ["O", 0.6878, 0.4942, 0.3022], ["O", 0.1766, 0.1607, 0.9026], ["O", 0.837, 0.9984, 0.225], ["Y", 0.8733, 0.4466, 0.3363], ["Y", 0.8511, 0.2185, 0.5312], ["O", 0.963, 0.077, 0.4772], ["O", 0.7052, 0.7421, 0.1997], ["Y", 0.9421, 0.7231, 0.8517], ["O", 0.8063, 0.3966, 0.8359], ["O", 0.8791, 0.8547, 0.5471], ["O", 0.2081, 0.021, 0.668], ["O", 0.6348, 0.8939, 0.6439], ["Y", 0.3911, 0.3522, 0.3194], ["Y", 0.025, 0.9549, 0.615], ["O", 0.5461, 0.0696, 0.8204], ["O", 0.6244, 0.5432, 0.968], ["O", 0.0045, 0.5048, 0.4879], ["O", 0.4186, 0.4647, 0.8475], ["O", 0.4039, 0.8275, 0.5486], ["O", 0.9047, 0.6529, 0.6647], ["O", 0.6408, 0.2005, 0.1775], ["O", 0.6133, 0.91, 0.3936], ["O", 0.5659, 0.3417, 0.6552], ["O", 0.4854, 0.9992, 0.1947], ["Y", 0.3015, 0.0714, 0.175], ["Y", 0.1746, 0.8439, 0.3138], ["O", 0.1847, 0.241, 0.5107], ["O", 0.1718, 0.393, 0.0187], ["O", 0.3513, 0.7851, 0.2688], ["O", 0.7602, 0.134, 0.7032], ["Y", 0.9136, 0.4682, 0.6755], ["O", 0.013, 0.5396, 0.8606], ["Y", 0.9815, 0.6988, 0.475], ["Y", 0.3213, 0.7909, 0.0409], ["Y", 0.8315, 0.181, 0.1467], ["Al", 0.6891, 0.6442, 0.3212], ["O", 0.7064, 0.1229, 0.4643], ["O", 0.7658, 0.7843, 0.8177], ["O", 0.1296, 0.822, 0.5152], ["O", 0.8509, 0.6585, 0.0202], ["Y", 0.7996, 0.9686, 0.4157], ["O", 0.4887, 0.7169, 0.0621], ["O", 0.1983, 0.0255, 0.3583], ["Y", 0.6325, 0.4511, 0.8037], ["Y", 0.8862, 0.4711, 0.0165], ["O", 0.2625, 0.6139, 0.0273]]}, "run_times": ["r²SCAN and HSE06 on the channel's crystal in our DFT code (4 atoms): 11 s on 16 vCPUs (Intel Xeon).", "melt, quench and vibrations of the glass with PET-MAD, 6 runs (100 atoms): 1,407 to 1,757 s each on 4 vCPUs (AMD EPYC).", "r²SCAN relaxation of the glass in our DFT code, 6 runs (100 atoms): 154 to 314 s each on 16 vCPUs (AMD EPYC).", "levels of the glass in our DFT code, once with HSE06 and twice with dielectric-dependent PBE0, 6 runs (100 atoms): 286 to 358 s each on 16 vCPUs (AMD EPYC, Intel Xeon).", "melt and quench of the insulator on the channel with PET-MAD, 10 runs (282 atoms): 1,292 to 1,798 s each on 16 vCPUs (AMD EPYC, Intel Xeon).", "r²SCAN relaxation of the stack in our DFT code, 10 runs (372 atoms): 326 to 646 s each on 16 vCPUs (AMD EPYC, Intel Xeon)."]}